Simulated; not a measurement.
{"film": "fluorosilicate glass (SiOF) with 7% F", "guest": "W", "charge": "+1", "method": "Plane-wave PAW DFT in our DFT code, at Γ, in fixed periodic cells with one added atom of the guest. Many starts were proposed by a learned potential, and r²SCAN found every structure here, with a cutoff of 330 eV, coarse grids and a held total spin. Energies are single points at those structures, with a free spin and the program's search for lower electronic states, in r²SCAN, r²SCAN+rVV10 and PBEsol at 570 eV, and in HSE06 and DD-PBE0 at 510 eV. (The cutoffs are smooth, and the program's warnings quote their upper ends, 10% higher.) Another method may prefer another site, spin or path than r²SCAN's. DD-PBE0 is PBE0 with 1/ε∞ of exact exchange, here 0.48. A full shell with a wide gap was tested for a magnetic state only in r²SCAN. There is no spin–orbit coupling, and no thermal or zero-point term. A cell's highest filled and lowest empty Kohn–Sham levels are given where they lie at the guest, shifted for its images, which can put them outside the gap.", "cells": "The film is modelled by 5 periodic cells, with no surface, which were chosen from 12 for a low energy and a wide gap. Each was built from chosen groups, with no dangling bond, by Wooten, Winer and Weaire's bond switching on our own rough springs, at a chosen 2.1 g/cm³, so its chemistry is assumed, and a deposited film has more defects. The learned potential PET-MAD-S 1.6 then relaxed each, with or without a brief anneal, and kept whichever of 50 or more local disturbances lowered it, and r²SCAN+rVV10 relaxed it to zero stress. This record uses 3 of them.", "check_against_measurements": "This film and charge haven't been checked. In the method's main check, which it missed, singly charged ions' barriers in SiO₂ and As₂Se₃ were about a quarter too low. Six looser comparisons were from 56% too low to 31% too high, and four disputed or doubtful measurements were missed by factors of 2 to 9.", "known_errors": "Cells' barriers scatter by a median 21% of their mean. A missed chain leaves a barrier too high, and a missed site too low. Searched twice as hard from another seed, 11 barriers under 2.8 eV moved by a mean of 7% (37% at worst). Higher ones are usually too high: 11 moved by a mean of 12% (39% at worst), mostly downwards. The RPA, at r²SCAN's structures, differed from 113 full shells' barriers by a mean of 4%, and VASP's r²SCAN from 14 barriers by 1%. In cells four times as large, 9 barriers at charge +1 moved by a mean of 1.4%, and 3 other saddles weren't found again. Real films have rarer and deeper traps, and other defects, than a few small cells do.", "film_alone": {"atoms_in_a_cell": {"Si": 36, "F": 8, "O": 68}, "density_g_per_cm3": 2.2, "r²SCAN_permittivity_at_Γ_as_a_median_of_three_cells": {"static": 3.58, "optical": 2.07}, "gap_at_Γ_eV": {"r²SCAN": 6.57, "r²SCAN+rVV10": 6.45, "PBEsol": 5.86, "HSE06": 7.68, "DD-PBE0": 10.86}}, "definitions": "A cell's barrier is the highest top on the lowest chain of hops found that takes the guest from its lowest site to a site at least 10 Å away, and counts from the lowest site. The search, in r²SCAN, pulled the guest from the low sites in many directions, ran elastic bands between some of them, converged the saddles that mattered, and relaxed to both sides of each. The other methods were run only at the first site and r²SCAN's one or two highest tops, so they can miss their own highest. It's that atom's own barrier, with no field and no other defect. The charge is the whole cell's, and the barrier has no correction for its images. The film's strain energy is that of its atoms as they stand, with the guest taken away, over the untouched film. Its lasting change compares the last site with the first, each emptied and relaxed. Two of the film's atoms count as bonded up to 0.33 Å over their covalent radii's sum, unless both are Si, Ge, B or P and they share two or more N, O or C neighbours. A bond is listed as broken or made only if their distance also changes by over 0.5 Å, and a metal's contacts with metals, Si or Ge aren't listed.", "this_charge's_mean_energy_over_the_stablest_at_mid-gap_eV": {"r²SCAN": 0.06, "HSE06": 0.0}, "mean_barrier_eV": {"r²SCAN": 2.07, "r²SCAN+rVV10": 2.05, "PBEsol": 2.03, "HSE06": 2.08, "DD-PBE0": 2.01}, "methods_spread_percent_of_r²SCAN's": 3, "methods_agree_on_the_cells'_order": false, "rates": {"about": "log₁₀ of the rate a second of such a move, from each method's mean barrier, with an assumed prefactor of 10¹³ a second, no field, and the film and the charge unchanged. An error of 0.2 eV is 1.5 powers of ten at 400 °C.", "100 °C": {"r²SCAN": -15.0, "r²SCAN+rVV10": -14.7, "PBEsol": -14.4, "HSE06": -15.1, "DD-PBE0": -14.1, "r²SCAN's_slowest_and_fastest_cells": [-15.5, -14.5]}, "400 °C": {"r²SCAN": -2.5, "r²SCAN+rVV10": -2.3, "PBEsol": -2.2, "HSE06": -2.6, "DD-PBE0": -2.0, "r²SCAN's_slowest_and_fastest_cells": [-2.8, -2.3]}}, "by_cell": {"cell 1": {"search": "12 paths that a learned potential proposed, 319 pulls (11 of them drawing together atoms of the film that had lost a bond) and 11 bands met 171 sites and 47 converged saddles, in 11,596 force calls, of which the last 3,895 gained little or nothing.", "barrier_eV": {"r²SCAN": 2.04, "r²SCAN+rVV10": 1.99, "PBEsol": 1.95, "HSE06": 2.16, "DD-PBE0": 2.16}, "r²SCAN": {"lowest_site": {"film's_bonds_changed": {"broken": {"Si–F": 1}}, "neighbours_Å": "F 1.85, O 2.24, O 2.27, F 2.44, Si 2.50", "guest's_Bader_charge_e": 1.43, "cell's_moment_μB": 3.0, "guest's_Hirshfeld_moment_μB": 2.56, "highest_filled_level": {"over_the_film's_valence_edge_eV": 1.75, "share_on_the_guest": 0.68}, "lowest_empty_level": {"over_the_film's_valence_edge_eV": 3.54, "share_on_the_guest": 0.67}, "film's_strain_energy_eV": 7.12, "atoms_within_3.6_Å_of_the_guest_xyz": "F -1.49 -0.75 0.79; O 2.20 -0.42 -0.05; O 1.08 1.00 -1.73; F -0.19 -1.68 -1.76; Si -0.72 2.40 0.15; Si 2.61 0.46 -1.42; O -0.70 2.85 -1.45; F -2.42 0.40 -2.24; Si 0.32 2.28 -2.53; O 0.43 3.31 0.87"}, "highest_top": {"distance_from_the_lowest_site_Å": 3.5, "film's_bonds_changed_since_then": {"made": {"Si–F": 1}}, "neighbours_Å": "F 2.13, O 2.23, O 2.25, O 2.26", "guest's_Bader_charge_e": 1.02, "cell's_moment_μB": 3.0, "guest's_Hirshfeld_moment_μB": 2.69, "highest_filled_level": {"over_the_film's_valence_edge_eV": 2.94, "share_on_the_guest": 0.56}, "lowest_empty_level": {"over_the_film's_valence_edge_eV": 4.7, "share_on_the_guest": 0.71}, "film's_strain_energy_eV": 2.49, "atoms_within_3.6_Å_of_the_guest_xyz": "F -0.04 0.18 -2.13; O -2.21 0.27 0.14; O 0.21 -0.80 2.09; O 2.13 -0.02 0.75; Si 0.18 1.87 -2.23; Si 1.87 -1.07 2.01; Si -3.09 -0.97 -0.56; O -2.32 -2.38 -0.49; Si -2.83 1.77 0.69; O 0.94 3.03 -1.36; Si 3.49 0.40 -0.15; Si -0.94 -1.68 2.96"}, "hops": [{"top_eV": 2.04, "neighbours_at_the_top_Å": "F 2.13, O 2.23, O 2.25, O 2.26", "next_site_eV": 1.3, "neighbours_there_Å": "O 2.20, O 2.21, F 2.27, O 2.35, Si 2.36", "guest_moves_Å": 4.4, "film's_largest_move_Å": 1.7, "lesser_sites_passed": 6}, {"top_eV": 1.16, "neighbours_at_the_top_Å": "F 2.16, O 2.41, F 2.61", "next_site_eV": 0.41, "neighbours_there_Å": "O 2.11, F 2.13", "guest_moves_Å": 3.4, "film's_largest_move_Å": 0.5, "lesser_sites_passed": 4}, {"top_eV": 0.92, "neighbours_at_the_top_Å": "O 2.11, F 2.55", "next_site_eV": 0.5, "neighbours_there_Å": "O 2.24, O 2.27, O 2.83", "guest_moves_Å": 1.9, "film's_largest_move_Å": 0.4, "lesser_sites_passed": 1}, {"top_eV": 1.02, "neighbours_at_the_top_Å": "O 2.08, O 2.56", "next_site_eV": 0.19, "neighbours_there_Å": "O 1.83, O 2.20, O 2.32, Si 2.55", "guest_moves_Å": 2.4, "film's_largest_move_Å": 1.0, "lesser_sites_passed": 2}, {"top_eV": 1.4, "top_is": "the highest point of a pull or a band, as no saddle converged", "neighbours_at_the_top_Å": "O 2.26, O 2.42, O 2.58, O 2.75", "next_site_eV": 0.7, "neighbours_there_Å": "O 1.86, O 2.15, Si 2.53, O 2.63", "guest_moves_Å": 3.3, "film's_largest_move_Å": 1.4, "lesser_sites_passed": 2}, {"top_eV": 1.94, "neighbours_at_the_top_Å": "O 2.13, O 2.16, O 2.18, O 2.19", "next_site_eV": 1.32, "neighbours_there_Å": "O 1.87, O 2.24, O 2.47, Si 2.52, O 2.54", "guest_moves_Å": 4.1, "film's_largest_move_Å": 1.2, "lesser_sites_passed": 5}], "film's_bonds_changed_at_the_end": {"broken": {"Si–O": 1}, "made": {"Si–F": 1}}, "lasting_change_in_the_film_eV": 0.0}}, "cell 2": {"search": "8 paths that a learned potential proposed, 451 pulls (11 of them drawing together atoms of the film that had lost a bond) and 18 bands met 187 sites and 45 converged saddles, in 13,691 force calls, of which the last 3,808 gained little or nothing.", "barrier_eV": {"r²SCAN": 2.06, "r²SCAN+rVV10": 2.06, "PBEsol": 1.97, "HSE06": 2.06, "DD-PBE0": 2.14}, "r²SCAN": {"lowest_site": {"film's_bonds_changed": {"broken": {"Si–F": 1}}, "neighbours_Å": "F 1.89, O 2.12, O 2.24, O 2.27, Si 2.47", "guest's_Bader_charge_e": 1.54, "cell's_moment_μB": 3.0, "guest's_Hirshfeld_moment_μB": 2.55, "highest_filled_level": {"over_the_film's_valence_edge_eV": 2.22, "share_on_the_guest": 0.71}, "lowest_empty_level": {"over_the_film's_valence_edge_eV": 4.36, "share_on_the_guest": 0.7}, "film's_strain_energy_eV": 7.53, "atoms_within_3.6_Å_of_the_guest_xyz": "F 0.34 1.62 -0.92; O 2.08 0.09 0.39; O -0.97 -1.96 0.46; O -2.08 -0.23 -0.87; Si 1.46 0.08 1.99; Si -2.52 -1.55 0.03; F 1.83 -2.05 -1.74; Si 3.50 0.37 -0.39; Si -2.72 0.58 -2.21; O -1.45 1.03 -3.07"}, "highest_top": {"distance_from_the_lowest_site_Å": 0.3, "film's_bonds_changed_since_then": {"made": {"Si–F": 1}}, "neighbours_Å": "O 2.04, O 2.11, O 2.32, F 2.39", "guest's_Bader_charge_e": 1.19, "cell's_moment_μB": 3.0, "guest's_Hirshfeld_moment_μB": 2.74, "highest_filled_level": {"over_the_film's_valence_edge_eV": 2.36, "share_on_the_guest": 0.74}, "lowest_empty_level": {"over_the_film's_valence_edge_eV": 3.92, "share_on_the_guest": 0.65}, "film's_strain_energy_eV": 3.76, "atoms_within_3.6_Å_of_the_guest_xyz": "O 1.92 0.56 0.36; O -1.10 -1.76 0.38; O -2.17 0.05 -0.81; F 0.06 1.80 1.58; Si 1.30 0.62 2.03; Si -2.66 -1.27 0.05; F 1.94 -1.87 -1.73; Si -0.65 -3.08 1.32; O 0.76 -2.79 1.94; Si 3.40 0.75 -0.35; O 2.03 -0.70 2.78; O -1.44 1.45 -2.88; Si -2.75 0.89 -2.15"}, "hops": [{"top_eV": 2.06, "neighbours_at_the_top_Å": "O 2.04, O 2.11, O 2.32, F 2.39", "next_site_eV": 0.03, "neighbours_there_Å": "O 1.87, O 2.18, O 2.23, Si 2.48", "guest_moves_Å": 1.3, "film's_largest_move_Å": 5.1, "lesser_sites_passed": 1}, {"top_eV": 1.94, "neighbours_at_the_top_Å": "O 1.99, O 2.07", "next_site_eV": 0.91, "neighbours_there_Å": "O 1.90, O 2.22, O 2.30, Si 2.41", "guest_moves_Å": 3.6, "film's_largest_move_Å": 2.0, "lesser_sites_passed": 3}, {"top_eV": 1.24, "neighbours_at_the_top_Å": "O 2.16, O 2.54, O 2.86", "next_site_eV": 0.38, "neighbours_there_Å": "O 2.21, O 2.22, O 2.88", "guest_moves_Å": 2.2, "film's_largest_move_Å": 1.1}, {"top_eV": 1.01, "neighbours_at_the_top_Å": "O 2.15", "next_site_eV": 0.35, "neighbours_there_Å": "O 2.10, O 2.11", "guest_moves_Å": 5.7, "film's_largest_move_Å": 0.8, "lesser_sites_passed": 7}, {"top_eV": 1.04, "neighbours_at_the_top_Å": "O 2.09, O 2.15, O 2.56, O 2.75", "next_site_eV": 0.93, "neighbours_there_Å": "O 1.98, O 2.17, O 2.25", "guest_moves_Å": 2.3, "film's_largest_move_Å": 0.4, "lesser_sites_passed": 2}, {"top_eV": 0.9, "neighbours_at_the_top_Å": "O 2.16, O 2.83", "next_site_eV": 0.41, "neighbours_there_Å": "O 2.18, O 2.19, O 2.79", "guest_moves_Å": 3.3, "film's_largest_move_Å": 0.5, "lesser_sites_passed": 2}], "film's_bonds_changed_at_the_end": {"made": {"Si–F": 1}}, "lasting_change_in_the_film_eV": 0.0}}, "cell 3": {"search": "10 paths that a learned potential proposed, 451 pulls (26 of them drawing together atoms of the film that had lost a bond) and 20 bands met 256 sites and 71 converged saddles, in 18,680 force calls, of which the last 3,819 gained little or nothing.", "barrier_eV": {"r²SCAN": 2.11, "r²SCAN+rVV10": 2.09, "PBEsol": 2.17, "HSE06": 2.04, "DD-PBE0": 1.74}, "r²SCAN": {"lowest_site": {"film's_bonds_changed": {"broken": {"Si–O": 1}}, "neighbours_Å": "O 1.88, O 2.19, O 2.45, Si 2.47, O 2.88", "guest's_Bader_charge_e": 1.34, "cell's_moment_μB": 3.0, "guest's_Hirshfeld_moment_μB": 2.53, "highest_filled_level": {"over_the_film's_valence_edge_eV": 1.58, "share_on_the_guest": 0.66}, "lowest_empty_level": {"over_the_film's_valence_edge_eV": 3.58, "share_on_the_guest": 0.68}, "film's_strain_energy_eV": 6.49, "atoms_within_3.6_Å_of_the_guest_xyz": "O -0.65 -0.79 -1.58; O 0.08 2.11 0.56; O 0.58 0.51 2.32; Si 2.25 -0.17 -1.01; O -2.37 1.63 0.00; Si 0.90 2.11 2.03; Si -1.25 2.81 -0.22; O 2.07 0.62 -2.43; O -1.52 -0.88 2.75; F 3.34 0.60 -0.13; Si -0.77 -1.18 -3.15; Si -0.12 -0.50 3.46; O -0.87 2.98 -1.77; O 2.92 -1.62 -1.34"}, "highest_top": {"distance_from_the_lowest_site_Å": 2.7, "film's_bonds_changed_since_then": {"made": {"Si–O": 1}}, "neighbours_Å": "O 2.12, O 2.23, O 2.24, O 2.62", "guest's_Bader_charge_e": 0.87, "cell's_moment_μB": 3.0, "guest's_Hirshfeld_moment_μB": 2.62, "highest_filled_level": {"over_the_film's_valence_edge_eV": 3.48, "share_on_the_guest": 0.69}, "lowest_empty_level": {"over_the_film's_valence_edge_eV": 4.38, "share_on_the_guest": 0.64}, "film's_strain_energy_eV": 1.16, "atoms_within_3.6_Å_of_the_guest_xyz": "O 0.43 2.05 0.31; O 0.83 -0.83 -1.90; O -0.80 0.68 1.98; O 1.40 -2.20 0.18; Si 0.36 1.89 1.98; Si 0.86 -2.41 -1.32; O -0.71 -2.80 -1.28; Si 0.11 -0.43 -3.38; Si 2.91 -1.68 0.62; O 3.37 -0.54 -0.41; Si 0.74 3.30 -0.77; O 1.69 1.49 2.74; O -0.43 1.06 -3.37"}, "hops": [{"top_eV": 2.11, "neighbours_at_the_top_Å": "O 2.12, O 2.23, O 2.24, O 2.62", "next_site_eV": 0.65, "neighbours_there_Å": "O 1.85, O 2.21, Si 2.49", "guest_moves_Å": 3.0, "film's_largest_move_Å": 1.5, "lesser_sites_passed": 6}, {"top_eV": 1.05, "neighbours_at_the_top_Å": "O 2.14", "next_site_eV": 0.75, "neighbours_there_Å": "O 2.23, O 2.28, O 2.46", "guest_moves_Å": 1.7, "film's_largest_move_Å": 1.1, "lesser_sites_passed": 2}, {"top_eV": 1.03, "neighbours_at_the_top_Å": "O 2.16, O 2.81, O 2.84", "next_site_eV": 0.58, "neighbours_there_Å": "O 2.26, O 2.27", "guest_moves_Å": 1.9, "film's_largest_move_Å": 0.4, "lesser_sites_passed": 1}, {"top_eV": 1.18, "neighbours_at_the_top_Å": "O 2.21, O 2.36, O 2.78", "next_site_eV": 0.81, "neighbours_there_Å": "O 2.23, O 2.25", "guest_moves_Å": 1.5, "film's_largest_move_Å": 0.9, "lesser_sites_passed": 1}, {"top_eV": 1.34, "neighbours_at_the_top_Å": "O 2.14, O 2.52", "next_site_eV": 0.64, "neighbours_there_Å": "O 2.30, O 2.31", "guest_moves_Å": 2.9, "film's_largest_move_Å": 1.0}, {"top_eV": 1.15, "top_is": "the highest point of a pull or a band, as no saddle converged", "neighbours_at_the_top_Å": "O 2.16, F 2.18, O 2.79", "next_site_eV": 0.66, "neighbours_there_Å": "O 2.12, F 2.16", "guest_moves_Å": 1.9, "film's_largest_move_Å": 0.6, "lesser_sites_passed": 1}], "film's_bonds_changed_at_the_end": {"made": {"Si–O": 1}}, "lasting_change_in_the_film_eV": 0.0}}}, "doubts": ["Some of these results are doubtful; see the notes after them."], "notes_on_the_results": {"doubts": ["In the single step over the highest top in cell 2, one of the film's atoms moves 4.7 Å, and the guest only 0.3 Å. That may be what frees the guest, or a lower chain may avoid it."]}, "run_times": ["further relaxations at one charge, in r²SCAN at the searches' cutoff, in our DFT code, 3 runs (113 atoms): 198 to 235 s each on one H100.", "a stretch of the search for hops, in r²SCAN at the searches' cutoff, in our DFT code, 8 runs (113 atoms): 124 to 4,238 s each on one H100.", "searches for saddles and their ends with a learned potential, and not DFT, 6 runs (113 atoms): 422 to 620 s each on one shared H100.", "saddles from proposed paths, in r²SCAN at the searches' cutoff, in our DFT code, 3 runs (113 atoms): 515 to 819 s each on one H100.", "bands that could complete a lower chain, in r²SCAN at the searches' cutoff, in our DFT code, 3 runs (113 atoms): 118 to 159 s each on one H100.", "single points in r²SCAN, with the search for lower states, in our DFT code, 9 runs (112 to 113 atoms): 161 to 1,567 s each on 8 vCPUs (AMD EPYC 9755, Intel Xeon 6975P-C, Intel Xeon Platinum 8259CL, Intel Xeon Platinum 8488C).", "single points in r²SCAN, then r²SCAN+rVV10, then PBEsol, with the search for lower states, in our DFT code, 8 runs (113 atoms): 242 to 422 s each on 8 vCPUs (AMD EPYC 9755, Intel Xeon 6975P-C).", "single points in HSE06, then DD-PBE0, with the search for lower states, in our DFT code, 8 runs (113 atoms): 38 to 60 s each on one H100.", "relaxations of the film with the guest taken out, in r²SCAN at the searches' cutoff, in our DFT code, 3 runs (112 atoms): 226 to 481 s each on 4 vCPUs (AMD EPYC 9755)."]}